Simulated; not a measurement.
{"formula": "AcRuOsSi2", "space_group": "I-4m2", "property": "optical response and colour of a metal", "method": {"name": "r²SCAN", "program": "dft", "known_error": "In our tests on 21 metals, its reflectance near 633 nm missed the measured one by 4 percentage points in the median, but by 19 to 28 in copper, TiN and AuAl₂, and in an earlier test by 38 in VN."}, "notes": ["The spectrum is that of independent particles, without local fields or spin–orbit coupling. The free electrons' damping isn't calculated, but taken as 0.1 eV. The transitions between bands are smeared by 0.1 eV, and their lifetimes, which would smooth peaks and dips, are left out.", "A reflectance is a flat surface's at normal incidence, and the colour is that of its mirror reflection in daylight. They and ε are means over polarisations. The film is free-standing and has that mean ε, and the sunlight is AM1.5G. The sphere is far smaller than the wavelength, and a value for a range is a mean over photon energy. The dip is the lowest clear local minimum from 390 to 750 nm, and its place is only rough.", "The lowest plasmon is taken as the first energy at which ε₁ rises through zero with an ε₂ under 2, or under 5 if that zero is sharp. The strongest peak of energy loss can lie far higher. Over 8 eV ε₁ often grazes zero, so the plasmon can be many eV wide, and another zero could have counted. Its energy hasn't been tested against measurement."], "structure": {"cell": {"a": 4.267, "c": 10.445}, "sites": [["Ac", "2a", 0, 0, 0], ["Ru", "2c", 0, 0.5, 0.25], ["Os", "2d", 0, 0.5, 0.75], ["Si", "4e", 0, 0, 0.3519]], "relaxed_in": "r²SCAN", "starting_structure": "a calculated one from the Alexandria database"}, "values": {"unscreened_plasma_energy_of_free_electrons_eV": 3.97, "least_unscreened_plasma_energy_over_polarisations_eV": 3.21, "polarisation_of_plasmon_and_onset": "along c", "lowest_plasmon_eV": 15.18, "interband_onset_eV": null, "reflectance_percent": {"450 nm": 39, "550 nm": 42, "633 nm": 40, "650 nm": 40}, "permittivity_at_633_nm": {"ε1": 7.6, "ε2": 13}, "dip_in_reflectance": {"wavelength_nm": 400, "reflectance_percent": 35}, "interband_ε2": {"0.5 eV": 14, "0.75 eV": 20, "1 eV": 25, "1.25 eV": 18, "1.5 eV": 11, "2 eV": 13, "3 eV": 10, "5 eV": 11}, "colour_CIELAB": {"L*": 71, "a*": -3, "b*": 3, "C*": 4}, "sunlight_absorbed_by_an_opaque_piece_percent": 53, "daylight_through_a_10_nm_film_percent": 32, "width_of_hyperbolic_range_eV": 0.0, "absorption_of_a_small_sphere_in_water_um2_per_um3": {"400 to 700 nm": 15, "700 to 1350 nm": 8.1}, "mean_interband_ε2_from_800_to_2500_nm": 18}, "ground_state": {"method": "r²SCAN", "program": "dft", "energy_above_hull_meV_per_atom": 0, "magnetic_order": "none"}, "notes_on_the_results": {"notes": ["The free electrons' plasma energy is 3.97 eV (3.2 across c and 5.2 along c). The plasmon is given for light polarised along c, where the crystal conducts best. That polarisation's ε₁ first rises through zero at 1.71 eV, but with an ε₂ of 7.6 that is too damped to count as a plasmon. The lowest zero that is sharp, or has little loss, is the plasmon at 15.18 eV.", "Up to 8 eV, the mean ε₂ of the transitions between bands has local peaks of 25 at 1.0 eV, 13 at 2.2 eV and 12 at 5.2 eV. For light polarised along c, the ε₂ of the transitions between bands is already over 1 at 0.3 eV, the lowest energy that is looked at, so no onset is given. A clear window, in which it stays under 1 just above the plasmon, is looked for only where the plasmon lies under 5 eV.", "At 633 nm, depending on the polarisation, it reflects 42% across c and 37% along c, a contrast of 6 points by the unrounded values.", "Between 0.5 and 5 eV, a small sphere of it in water absorbs with its most prominent peak at 4.20 eV, where its cross-section for each volume is 34 μm² per μm³ and ε is 1.8 + 7.9i for the polarisation that absorbs most. The sphere's plasmon needs ε₁ near −3.5 and a small ε₂.", "From 5.53 eV to 7.07 eV, ε₁ is negative for one polarisation and positive for another, and that is the widest of several such stretches. But to count as hyperbolic it has to be larger in size than ε₂ in both, and no such range is 0.05 eV wide. Within that stretch it comes nearest at 6.20 eV, where ε is 1.5 + 7.9i across c and −1.7 + 8.5i along c."]}, "run_times": {"this_property": ["r²SCAN single point with independent-particle optics (5 atoms, 600 k-points, 51 empty bands, k·p interpolation between the k-points): 15 min on 4 vCPUs (Intel Xeon)."]}}